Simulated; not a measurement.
{"formula": "BaTe", "space_group": "P6_3/mmc", "property": "doping limits", "method": {"name": "r²SCAN+rVV10 supercells of the charged native defects, at one k-point, corrected for their size, and set against HSE06's band edges", "program": "VASP 6.6.1, with our DFT code for the band edges and the permittivity, and pydefect 0.10.1 for the correction", "known_error": "Where two crystals' limits differed by 0.75 eV or more, the one with the lower value had reached the higher measured carrier density in 26 of 26 p-type pairs, mostly against three oxides, and 36 of 47 n-type ones, and in wide gaps the limits can be too hopeful by 0.7 eV or more."}, "notes": ["The limits are from vacancies of Ba and Te; interstitial Ba and Te; the antisites Te on Ba and Ba on Te. Net charges are in brackets, with any spin. With its electrons paired, each is taken at its usual charges, or, if it has none, at growing charges of both signs, up to one that is too great for it, and beyond 4 only as far as its ions' full charges lead. Unpaired electrons are tried where one of those states has a level for them. A listed state needn't be the defect's stable one anywhere in the gap, and at a high charge may include carriers that the host traps beside it. The supercell has 48 atoms, and its images lie 9.6 Å apart. There, at one mean-value k-point, away from Γ, VASP relaxed 43 defect structures with PBEsol, and then, with r²SCAN+rVV10, each defect's best at each charge that it held. A relaxation stops, often at its first step in the second functional, once it is predicted to gain under 4 meV more in the first or 8 meV in the second, and that gain is counted. One that runs out of steps may have up to 50 meV left. The size correction (after Kumagai and Oba) uses a static permittivity of 9.3 to 13.2 by axis.", "A limit is the Fermi level at which the first of these native defects costs nothing, and says nothing of whether a dopant dissolves or is shallow.", "The remaining notes are on the crystal's structure and ground state.", "The gap in r²SCAN+rVV10 is typically 20 to 30% too narrow, by our tests."], "caution": "Some of these results are doubtful; see the notes after them.", "structure": {"cell": {"a": 4.803, "c": 8.586}, "sites": [["Ba", "2c", "1/3", "2/3", 0.25], ["Te", "2a", 0, 0, 0]], "relaxed_in": "r²SCAN+rVV10", "starting_structure": "a calculated one from the Alexandria database"}, "values": {"host_band_gap_eV": 2.01, "p_type_limit_above_valence_band_eV": -0.73, "n_type_limit_below_conduction_band_eV": -1.41, "growth_for_these_limits": "the best for each doping", "are_only_lower_bounds": true}, "ground_state": {"method": "r²SCAN+rVV10", "program": "our DFT code", "energy_above_hull_meV_per_atom": 79, "magnetic_order": "none"}, "notes_on_the_results": {"notes": ["Aligned by the mean electrostatic potential, HSE06's valence-band top lies 0.24 eV below r²SCAN+rVV10's, and its conduction-band bottom 0.24 eV above r²SCAN+rVV10's, whose gap is 1.53 eV with the supercell's settings. These values leave out spin–orbit coupling, which narrows the ground state's gap by 0.09 eV. The chemical potentials are bounded by the crystal's competing phases, calculated in our DFT code with r²SCAN+rVV10 at 0 K. Any lower form of its own formula is ignored.", "p-type limit: −0.73 eV, counted from the valence-band top into the gap, and so inside the band. Only with the Fermi level there would the Te vacancy (2+) and Te on Ba (2+) cost nothing. This is in the growth that favours p-type doping most, with chemical potentials, counted from the elements at 0 K, of −3.87 eV for Ba and −0.20 eV for Te.", "In that growth, with the Fermi level at the valence-band top, the formation energies, in the order in which the donors would pin it, are 1.46 eV for the Te vacancy (2+), 1.46 eV for Te on Ba (2+), 0.80 eV for Te on Ba (+, spin 1/2), 5.03 eV for Ba on Te (4+), 2.83 eV for interstitial Ba (2+), 5.32 eV for Ba on Te (3+, spin 1/2), 2.38 eV for the Te vacancy (+, spin 1/2), 6.18 eV for Ba on Te (2+, spin 1), 4.25 eV for interstitial Ba (+, spin 1/2) and 7.68 eV for Ba on Te (+, spin 3/2). Where a defect costs more at a greater charge, by these energies it never takes that charge with the Fermi level in the gap. Around the Te vacancy (2+), its 6 nearest Ba (at first 3.51 Å away) move about 0.2 Å outwards.", "n-type limit: −1.41 eV, counted from the conduction-band bottom into the gap, and so inside the band. Only with the Fermi level there would the Ba vacancy (2−) cost nothing. This is in the growth that favours n-type doping most, with chemical potentials, counted from the elements at 0 K, of −0.29 eV for Ba and −3.78 eV for Te, in equilibrium with solid Ba₆Te₅ from Alexandria. The limit depends on how stable solid Ba₆Te₅ really is, for which only a predicted structure was used.", "In that growth, with the Fermi level at the conduction-band bottom, the formation energies, in the order in which the acceptors would pin it, are 2.83 eV for the Ba vacancy (2−), 2.90 eV for Ba on Te (2−), 4.83 eV for interstitial Te (2−), 2.53 eV for Ba on Te (−, spin 5/2), 6.19 eV for Te on Ba (2−), 4.36 eV for the Ba vacancy (−, spin 1/2) and 7.18 eV for Te on Ba (−, spin 1/2). Where a defect costs more at a greater charge, by these energies it never takes that charge with the Fermi level in the gap. Around the Ba vacancy (2−), its 6 nearest Te (at first 3.51 Å away) move about 0.05 Å outwards.", "Te on Ba (4+) and Te on Ba (3+) are left out, since each doesn't hold that charge here, and takes electrons from the valence band or from distant atoms. The Te vacancy (2−), the Te vacancy (−), interstitial Te (−), Te on Ba (4−), Te on Ba (3−), Ba on Te (4−) and Ba on Te (3−) are left out, since each doesn't hold that charge here, and gives electrons to the conduction band or to distant atoms. Whether a defect holds a charge was tested only in PBEsol or r²SCAN, so a state that is left out might be held with the Fermi level between r²SCAN's band edge and HSE06's. Both limits lie beyond r²SCAN's own band edges, so such a state could pin the Fermi level sooner. Far inside a band, a charge state that wasn't calculated can form first. So may one that the defect doesn't hold at the band's edge. Such a limit can therefore be too hopeful, by up to about 1 eV.", "A separate study of interstitial Te found a state at a charge of +1 that isn't counted here. In the same growth it would put the p-type limit at −0.37 eV, so the one that is given may be too hopeful.", "The remaining notes are on the crystal's structure and ground state.", "The crystal lies 79 meV per atom above another structure of this formula, a measured one (COD 9008602) in space group Fm-3m."]}, "run_times": {"this_property": ["Our DFT code, r²SCAN single point, 2 runs (4 atoms): 4 s (75 k-points) and 5 s (320 k-points) on 4 vCPUs (AMD EPYC).", "Our DFT code, r²SCAN single point with band energies, 3 runs (4 atoms): from 5 s (75 k-points, bands at 19 k-points) to 7 s (144 k-points, bands at 4 k-points) on 4 vCPUs, summing to 19 s.", "Our DFT code, HSE06 single point with band energies (4 atoms, 75 k-points, bands at 1 k-point): 20 s on 16 vCPUs (Intel Xeon).", "Our DFT code, r²SCAN DFPT Γ-point phonons, permittivity and Born charges with their ground state (4 atoms, 144 k-points, 405-point k-mesh for the density and further k-points of its own for the field's response): 99 s on 4 vCPUs (Intel Xeon).", "pydefect, finite-size charge corrections, 65 runs: 2 to 5 s each on 4 vCPUs, summing to 3.1 min.", "Its runs, timed or not, include those on the perfect crystal, and any on an element, but not those behind its hull of competing phases."]}}